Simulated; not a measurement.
{"property": "adsorption energy", "adsorbate": "HexSH", "adsorbate_name": "hexanethiol", "adsorbate_formula": "C6H14S", "surface": "Mo(110), with half a layer of O in threefold hollows (2×1)", "series": ["Adsorption of H2S and the thiols, RSH, on Mo(110), with half a layer of O in threefold hollows (2×1), changing the group R", "Adsorption of HexSH on metals with adsorbed O, changing the metal, with its usual cover of O", "Adsorption of HexSH on the metals, nitrides and oxides that meet in selective deposition, changing the surface"], "definition": "The energy of the slab with one adsorbate, less those of the relaxed clean slab and the free adsorbate, so that a negative one means binding. It has no zero-point, thermal or spin–orbit term.", "method": "Plane-wave PAW DFT, with a dipole correction and Gaussian smearing of 0.2 eV, extrapolated to none. r²SCAN+rVV10 relaxed the slabs at a cutoff of 570 eV with a Γ-centred 3×3 mesh. rev-vdW-DF2 and vdW-DF2 each relaxed the lowest structure and its references again, with no search of its own (so a looser form may be lower in it) and with the slab scaled to its own lattice, at 510 eV (570 for vdW-DF2). The free adsorbate is in a box, at Γ with 0.01 eV of smearing, relaxed from a conformer that the learned potential OrbMol chose. The DFT code's cutoffs are the middle of a smooth edge, and its single points have its search for lower electronic states. The slab's runs have no spin.", "slab": "The slab was cut from the bulk crystal, with 4 atomic layers. The lowest 2 are held at the bulk's places. Its cell has 64 Mo and 8 O, and one adsorbate on one side, which is 0.89 per nm².", "search": "The learned potential PET-MAD with D3 and another learned potential proposed poses from 240 starts and 48 further moves. DFT took a few steps in 12 trials, and went on to relax 7. The search was for the whole molecule, and didn't look for its reactions, whose products may lie much lower. Starts were put in contact, so a barrier may lie between the gas and a structure here.", "known_errors": "This sort of face wasn't checked against measurements. On others r²SCAN+rVV10 mostly bound small adsorbates too strongly, with mean errors of 23% for atoms, radicals and CO on bare metals, 31% for other molecules there and 41% on bare conducting compounds. Against the RPA on its own structures, on Cu, Ru, Mo and TiN, r²SCAN+rVV10 bound molecules more strongly by 0.42 eV on average (44%, in 38 cases), and atoms and radicals by 0.45 eV (12%, in 17). rev-vdW-DF2 did so by 21% and 13%. In 70 random cases, two searches that were at least as thorough as this one differed by over 0.05 eV in five (by up to 1.2 eV, or about 50%), and in a sixth only one of them found a minimum with the molecule whole. So a lower structure is missed in a few per cent or more. In 25 cases, 1.3 to 2 times the area moved the energy by 0.02 eV on average (1%), and 0.19 at most. On ten metallic faces two more held layers moved CO's and O's energies by 0.06 eV on average (2%), and by 0.13 at most.", "notes": ["The pattern of O is borrowed from W(110)."], "adsorption_energy_eV": {"r²SCAN+rVV10": -1.63, "rev-vdW-DF2": -1.43, "vdW-DF2": -1.02}, "agreement": "The 3 functionals agree on the sign. They span 0.61 eV, or 37% of r²SCAN+rVV10's value.", "lower_product_from_another_start": {"about": "So in r²SCAN+rVV10 the whole adsorbate is at best metastable. The barrier to this wasn't calculated and may be high, and other products may lie lower.", "binding": "It is split into C6H13S (bonded to the surface's Mo) and H (bonded to the surface's Mo). Within the adsorbate 1 S–H bond opened.", "energy_from_the_same_zero_eV": {"r²SCAN+rVV10": -2.77, "rev-vdW-DF2": -2.51, "vdW-DF2": -1.73}}, "log10_of_the_desorption_rate_per_s": {"about": "Only an estimate, which takes the binding energy for the barrier. Its prefactor of 1e16 per second is assumed, and could be off by two or three powers of ten. Each 0.1 eV of error in the energy is about another, and r²SCAN+rVV10 mostly binds too strongly, so the true rate is probably higher, and may lie outside the range. A reaction may come first.", "150 °C": {"r²SCAN+rVV10": -3, "range_over_the_functionals": [-3, 4]}, "300 °C": {"r²SCAN+rVV10": 2, "range_over_the_functionals": [2, 7]}}, "in_r²SCAN+rVV10": {"geometry": {"about": "A bond here is a distance within 0.4 Å of the sum of two covalent radii, or 0.3 Å with H.", "binding": "Its S is bonded to 2 Mo of the surface.", "bonds_to_the_surface": {"adsorbate S (which had bonds to 1 C and 1 H) to surface Mo (which had 1 O among its neighbours)": {"ang": [2.43], "bond_index_ICOBI": [0.42]}, "adsorbate S (which had bonds to 1 C and 1 H) to surface Mo (which had 2 O among its neighbours)": {"ang": [2.51], "bond_index_ICOBI": [0.33]}}, "height_of_its_lowest_S_over_the_outermost_O_ang": 1.01, "its_most_changed_bonds_free_and_adsorbed_ang": {"S–C": [[1.823, 1.836]], "S–H": [[1.343, 1.354]]}, "angles_free_and_adsorbed_deg": {"at its bonded S": [[96.6], [99.1]]}, "largest_move_in_the_slab_but_for_H_ang": {"O": 0.16}, "shortest_distance_to_its_periodic_images_ang": 4.63}, "parts_of_the_energy_eV": {"straining_the_slab": 0.21, "straining_the_adsorbate": 0.06, "between_its_periodic_images_without_the_slab": 0.0, "joining_the_two_in_those_shapes": -1.9}, "rVV10's_term_within_the_whole_eV": -0.7, "bader_charges_e": {"net_on_the_adsorbate's_atoms": 0.03, "at_its_closest_bonds_before_and_after": {"surface Mo (which had 1 O among its neighbours)": [0.37, 0.5], "adsorbate S (which had bonds to 1 C and 1 H)": [0.0, -0.14], "surface Mo (which had 2 O among its neighbours)": [0.62, 0.72]}}, "dipole_of_the_free_adsorbate_debye": 1.62, "work_function_clean_and_covered_eV": [5.17, 3.97], "d_band_centre_of_the_clean_site_from_the_fermi_level_eV": {"Mo": -0.37}, "other_relaxed_structures": [{"binding": "Its S is bonded to 1 Mo of the surface. It donates 1 hydrogen bond.", "closest_bonds": ["adsorbate S (which had bonds to 1 C and 1 H) to surface Mo (which had 1 O among its neighbours), 2.59 Å"], "energy_from_the_same_zero_eV": -1.59}], "structure": {"about": "In Å, from the slab's nearest atom, with z along the outward normal.", "cell_ang": [[10.891, 0.0, 0.0], [-3.63, 10.268, 0.0], [0.0, 0.0, 32.0]], "adsorbate": ["C -5.36 -4.59 3.59", "C -5.14 -3.08 3.69", "C -3.72 -2.72 4.08", "C -3.49 -1.22 4.23", "C -2.05 -0.86 4.58", "C -1.05 -1.10 3.46", "S -1.22 0.13 2.10", "H -6.37 -4.83 3.27", "H -5.18 -5.07 4.55", "H -4.66 -5.03 2.87", "H -5.85 -2.65 4.41", "H -5.38 -2.61 2.73", "H -3.46 -3.22 5.03", "H -3.04 -3.13 3.32", "H -4.14 -0.84 5.03", "H -3.79 -0.71 3.31", "H -1.71 -1.47 5.43", "H -1.98 0.18 4.91", "H -0.01 -1.03 3.78", "H -1.19 -2.06 2.96", "H -1.08 1.27 2.82"], "nearest_atoms_of_the_slab": ["Mo 0.00 0.00 0.00", "Mo -2.64 -0.05 0.04", "O -3.21 -1.78 1.08", "O -7.71 -4.28 1.09", "O -2.26 -4.28 1.08", "O -4.14 0.88 1.10", "Mo -4.59 -2.54 -0.13", "O 1.51 0.89 1.12", "O -6.78 -6.86 1.09", "Mo -1.75 -2.66 -0.05", "Mo -3.67 -5.11 -0.10", "Mo -0.95 2.63 -0.13", "Mo -7.18 -2.66 -0.04", "Mo -6.27 -5.22 -0.04", "O 2.30 -1.71 1.09", "Mo 0.87 -2.53 -0.09", "Mo -5.49 0.03 -0.12"]}}, "as_the_other_functionals_relaxed_it": {"rev-vdW-DF2": {"lattice_longer_by_percent": 0.1, "bond_from_its_S_to_Mo_ang": 2.44}, "vdW-DF2": {"lattice_longer_by_percent": 2.7, "binding": "Its S is bonded to 1 Mo of the surface.", "bond_from_its_S_to_Mo_ang": 2.75}}, "orbital_levels_from_the_vacuum_eV": {"about": "An empty level within 1.2 eV of the vacuum is left out.", "r²SCAN+rVV10": {"free_adsorbate": {"highest_filled": -5.74}}}, "runs_below": "They are those on the slab with its adsorbate, and any that ran out of memory. The references' had like inputs, and are left out with their warnings. The first steps were stopped after six on purpose, which the DFT code can call a failure.", "run_times": ["run in the DFT code that needed more memory, 16 runs: 40 to 699 s each on 8 vCPUs (AMD EPYC, Intel Xeon).", "relaxations with a learned potential, and not DFT (93 atoms): 33 s on one shared H100.", "search for poses with the learned potential PET-MAD-S 1.6.0 and D3 (93 atoms): 1,254 s on 16 vCPUs (AMD EPYC).", "r²SCAN+rVV10 first steps from several poses in the DFT code, 4 runs (93 atoms): 768 to 1,585 s each on 16 vCPUs (AMD EPYC).", "r²SCAN+rVV10 relaxation, 7 runs (93 atoms): 447 to 1,685 s each on 16 vCPUs (AMD EPYC).", "r²SCAN+rVV10 single point, 5 runs (93 atoms): 292 to 513 s each on 16 vCPUs (AMD EPYC).", "rev-vdW-DF2 relaxation, 2 runs (93 atoms): 667 to 1,369 s each on 8 vCPUs (AMD EPYC).", "rev-vdW-DF2 single point, 2 runs (93 atoms): 77 to 79 s each on 16 vCPUs (AMD EPYC).", "vdW-DF2 relaxation, 2 runs (93 atoms): 674 to 1,358 s each on 16 vCPUs (AMD EPYC).", "vdW-DF2 single point, 2 runs (93 atoms): 123 to 129 s each on 16 vCPUs (AMD EPYC)."]}